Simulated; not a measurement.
{"formula": "ScPd4Sn", "space_group": "C2/m", "property": "plasma frequency and Fermi velocity", "method": {"name": "r²SCAN", "program": "The DFT code and BoltzTraP2 26.3.1", "known_error": "In our tests on 28 metals, its plasma frequencies missed the measured ones by 13% in the median and were mostly too high, most of all in the magnets Fe and FeSn, at 1.7 and 2.6 times the measured."}, "notes": ["BoltzTraP2 interpolated the bands from 4422 irreducible k-points. The sums over the Fermi surface are at 300 K, without spin–orbit coupling. The plasma frequency is Drude's, unscreened. All electrons are taken to have one mean free path λ, which isn't calculated. Correlations that make electrons heavier are left out."], "structure": {"cell": {"a": 4.69, "b": 8.999, "c": 4.735, "beta": 97.8}, "sites": [["Sc", "2a", 0, 0, 0], ["Pd", "4g", 0, 0.3385, 0], ["Pd", "4h", 0, 0.1622, 0.5], ["Sn", "2d", 0, 0.5, 0.5]], "relaxed_in": "r²SCAN", "starting_structure": "a calculated one from the Alexandria database"}, "values": {"plasma_frequency_eV": 4.94, "rms_fermi_velocity_1e5_m_per_s": 5.78, "resistivity_times_mean_free_path_1e-16_ohm_m2": 12.4, "lowest_plasma_frequency_eV": 4.45, "highest_plasma_frequency_eV": 5.59, "resistivity_times_mean_free_path_along_best_axis_1e-16_ohm_m2": 10.4, "resistivity_times_mean_free_path_along_worst_axis_1e-16_ohm_m2": 14.2}, "ground_state": {"method": "r²SCAN", "program": "dft", "energy_above_hull_meV_per_atom": 49, "magnetic_order": "none"}, "notes_on_the_results": {"notes": ["The plasma frequency is 5.59 eV at 18° from [10−1], 4.71 at 18° from [101] and 4.45 along b, with a root mean square of 4.94. On their own k-mesh, these sums have 0.46 states per eV and atom at the Fermi level.", "The resistivity times λ is 10.4 × 10⁻¹⁶ Ω m² at 15° from c, 13.1 at 15° from the normal to the bc plane and 14.2 along b, with a harmonic mean of 12.4."]}, "run_times": {"this_property": ["r²SCAN single point with band energies, 9 runs (6 atoms, 525 k-points): from 10 s (bands at 214 k-points) to 19 s (bands at 1,590 k-points) on 16 vCPUs (AMD EPYC), summing to 2.1 min.", "BoltzTraP2, band interpolation and Boltzmann transport, 3 runs (6 atoms, 5 bands): from 6 s (214 irreducible k-points) to 15 s (1,590 irreducible k-points) on 4 vCPUs (AMD EPYC), summing to 27 s.", "BoltzTraP2, band interpolation and Boltzmann transport (6 atoms, 5 bands, 4,422 irreducible k-points): 68 s on 32 vCPUs (AMD EPYC).", "Together these used 72 vCPU-minutes."]}}